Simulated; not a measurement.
{"formula": "CsSnSe3", "space_group": "P-1", "property": "point defect", "of": {"defect": "Br on Se's site", "site": ["Se", "2i", 0.3358, 0.2091, 0.9476]}, "method": {"name": "DD-RSH-CAM supercell at one k-point, with the atoms held where r²SCAN+rVV10 left them after a search in PBEsol, and corrected for its size", "program": "VASP 6.6.1, with our DFT code for the band gap and the permittivities, and pydefect 0.10.1 for the correction", "known_error": "Seventeen donors' levels were 0.19 eV from measured ones on average, but the six deeper than 0.1 eV were 0.4 off and the worst 1.7."}, "notes": ["Charges from +1 to −1 were calculated, in a supercell of 50 atoms whose images lie 12.0 Å apart. There, at one mean-value k-point, away from Γ, VASP relaxed 13 defect structures with PBEsol, and then, with r²SCAN+rVV10, the best at each charge that the defect held. A relaxation stops, often at its first step in the second functional, once it is predicted to gain under 4 meV more in the first or 8 meV in the second, and that gain is counted. One that runs out of steps may have up to 50 meV left. The size correction (after Kumagai and Oba) uses a static permittivity of 6.0 to 12.9 by axis. Of three sites it is on the one that is lowest at a charge of +1, by 0.11 and 0.19 eV in PBEsol. Its other charges were started only there, and on another site its levels may differ.", "VASP then ran DD-RSH-CAM on three of the defect's structures and on the perfect cell, with the atoms held. Those are the states that were stable in r²SCAN or might become so, and the hybrid hasn't tested any other charge. The valence-band top is the perfect cell's highest level, moved by r²SCAN's step from its k-point to the true top, and the gap of 2.4 eV is DD-RSH-CAM's by our DFT code. These values leave out spin–orbit coupling, which hardly changes the ground state's gap. DD-RSH-CAM's share of exact exchange falls from 100% at short range to 17% at long range, which is the inverse of the crystal's electronic permittivity, and is half way between at 0.4 Å.", "Only the nearest neighbours are listed, so longer bonds may be left out.", "The remaining notes are on the crystal's structure and ground state.", "The gap in r²SCAN+rVV10 is typically 20 to 30% too narrow, by our tests."], "caution": "Some of these results are doubtful; see the notes after them.", "structure": {"cell": {"a": 7.13, "b": 7.112, "c": 8.08, "alpha": 93.55, "beta": 115.83, "gamma": 109.27}, "sites": [["Cs", "2i", 0.231, 0.1892, 0.3693], ["Sn", "2i", 0.2236, 0.5143, 0.9271], ["Se", "2i", 0.1851, 0.6228, 0.6148], ["Se", "2i", 0.228, 0.6986, 0.2115], ["Se", "2i", 0.3358, 0.2091, 0.9476]], "relaxed_in": "r²SCAN+rVV10", "starting_structure": "a calculated one from the Materials Project"}, "values": {"host_band_gap_eV": 2.44, "stable_charges": [1, -1], "further_charges_may_be_stable": true, "transition_levels": [{"charges": "+1/-1", "above_valence_band_eV": 1.91, "below_conduction_band_eV": 0.53}]}, "ground_state": {"method": "r²SCAN+rVV10", "program": "our DFT code", "energy_above_hull_meV_per_atom": 0, "magnetic_order": "none"}, "notes_on_the_results": {"notes": ["As the Fermi level rises through the gap, the defect's charge goes from +1 to −1. (+1/−1) lies 1.91 eV above the valence-band top and 0.53 eV below the conduction-band bottom. It takes more than one electron at once, but there the charge 0 lies 0.06 eV higher, so near that a negative U isn't shown.", "Counting from the valence-band top, the study from r²SCAN+rVV10's energies, in HSE06's gap of 1.9 eV, has (+1/0) at 1.41 eV; (0/−1) unsettled at 1.63 eV. That puts (+1/0) 0.48 eV below HSE06's conduction-band bottom. That study's energy at a charge of 0 isn't plain r²SCAN's, whose self-interaction tends to spread a carrier. The trapped electron's energy is taken from its orbital, as calculated in the same structure without that carrier. Not all of that study's levels are settled.", "At a charge of +1, it has 1 Sn at 2.64 Å, where Se had 2 Sn at 2.54 to 2.77 Å (of which 1 Sn is now 3.28 Å away). At a charge of −1, it has 2 Sn at 3.06 to 3.25 Å, 3 Se at 3.19 to 3.69 Å and 2 Cs at 3.65 to 3.68 Å, where Se had 2 Sn at 2.54 to 2.77 Å, 2 Cs at 3.67 to 3.79 Å and 1 Se at 3.74 Å, and lies 0.9 Å off the site.", "With self-interaction taken out, the study in r²SCAN traps an electron 0.48 eV from the conduction-band bottom, at a charge of 0. Methods can differ by half an eV or more on such a carrier, even on one structure.", "At a charge of −1 the extra electrons spread widely from each of the search's usual starting structures that settled in PBEsol, whose conduction band lies too low. So four distorted starting structures were relaxed again at a k-point where that band lies 0.27 eV higher. The lowest structure that kept those electrons localised was relaxed in r²SCAN+rVV10 at the usual k-point, and kept them there too."]}, "run_times": {"this_property": ["Our DFT code, r²SCAN DFPT permittivity and Born charges with their ground state (10 atoms, 48 k-points, further k-points of its own for the field's response): 87 s on 16 vCPUs (AMD EPYC).", "Our DFT code, RPA@r²SCAN dielectric matrix at one q-point with its ground state (10 atoms, 2 k-points, 1,409 empty bands, 150 eV screening cutoff): 53 s on 16 vCPUs (Intel Xeon).", "Our DFT code, DD-RSH-CAM single point (10 atoms, 48 k-points): 1.9 min on 32 vCPUs (Intel Xeon).", "Our DFT code, DD-RSH-CAM's screened stand-in single point with band energies (10 atoms, 48 k-points, bands at 1 k-point): 2.0 min on 32 vCPUs (Intel Xeon).", "Our DFT code, r²SCAN single point, 2 runs (10 atoms): 12 s (36 k-points) and 38 s (144 k-points) on 4 vCPUs (Intel Xeon 6975P-C).", "Our DFT code, r²SCAN single point with band energies, 4 runs (10 atoms): from 12 s (36 k-points, bands at 15 k-points) to 54 s (36 k-points, bands at 146 k-points) on 4 vCPUs (Intel Xeon), summing to 2.1 min.", "Our DFT code, HSE06 single point with band energies (10 atoms, 48 k-points, bands at 1 k-point): 1.9 min on 32 vCPUs (AMD EPYC).", "Our DFT code, r²SCAN DFPT Γ-point phonons, permittivity and Born charges with their ground state (10 atoms, 48 k-points, further k-points of its own for the field's response): 4.0 min on 4 vCPUs (AMD EPYC 9R45).", "pydefect, finite-size charge corrections, 23 runs: 2 to 4 s each on 4 vCPUs (AMD EPYC), summing to 59 s.", "Its runs, timed or not, include those on the perfect crystal, and the semilocal search for the defect's structures."]}}